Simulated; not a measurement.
{"material": "amorphous Al₅₉Ba₁₄Hf₁₄Si₁₃ oxynitride with 48% N", "family": "amorphous high-κ oxides", "design": {"base": "Al", "second": "Si", "second_percent": 13, "third": "Hf", "third_percent": 14, "fourth": "Ba", "fourth_percent": 14, "nitrogen": 48}, "nominal_atomic_percent": {"Al": 26.08, "Ba": 6.19, "Hf": 6.19, "N": 26.78, "O": 29.01, "Si": 5.75}, "method": "One cell of this glass, which learned potentials quenched from the melt and DFT then relaxed. One cell's values scatter about the glass's. Springs kept the hot anions from pairing. So fast a quench leaves more disorder than a real glass has, and the composition may really crystallise or unmix. VASP then calculated the cells in r²SCAN+rVV10 at one k-point, without spin. A cell counts as relaxed if no force is over 0.15 eV/Å. A learned potential proposes how the ions follow a strain or a field, and directions in which it slides are pinned. That can leave one cell's modulus a fifth too high. The moduli are Voigt's averages, an upper bound. Neighbours are counted within 1.32 times the cation's usual distance to its three nearest anions, and their means are over the cations. The mean bond length averages each kind of bond's median. The formation energy is from the elements' crystals and molecules, whose runs had their own cutoff and k-meshes, with no correction. The electrons' responses are plain r²SCAN's. The spectrum is of independent electrons on a finer mesh, with the empty bands raised by HSE06's shift. Tauc's line is fitted where α is 30,000 to 200,000 per cm, and no gap is given where it ends well below the cells' lowest transitions. The index is at 633 nm, from ε∞ in a finite field, with that spectrum's dispersion.", "check_against_measurements": {"summary": "Against measurements on dense films and bulk glasses of oxides and oxynitrides, this method's mean error, and its root-mean-square error in a change, were: density 1% low and 5% (45 cases); Young's modulus 18% low and 21% (29 cases); index 1% high and 3% (34 cases); dielectric constant κ 3% low and 37% (76 cases); Tauc gap 13% low and 23% (31 cases, and 1 with no value). Over amorphous materials of all sorts, they were 1% high and 2% for 50 bond lengths, and 1% high and 13% for 53 coordination numbers. No formation energy or thermal conductivity was compared.", "properties": {"density": {"bar": "met", "least_change_taken_as_resolved": "12%"}, "Young's modulus": {"bar": "missed, with an error in a change of 21% (23% among films), against a bar of 11% and 64% for predicting no change", "least_change_taken_as_resolved": "26%"}, "refractive index": {"bar": "missed, with an error in a change of 4.1% among films, against a bar of 3.5% and 19% for predicting no change", "least_change_taken_as_resolved": "7%"}, "dielectric constant κ": {"bar": "missed, with an error in a change of 37% (45% among films), against a bar of 15% and 90% for predicting no change", "least_change_taken_as_resolved": "57%"}, "Tauc gap": {"bar": "missed, with an error in a change of 23%, against a bar of 9% and 39% for predicting no change", "least_change_taken_as_resolved": "26%"}, "mean bond length": {"bar": "missed, with an error in a change of 2.7% among films, against a bar of 2% and 22% for predicting no change", "least_change_taken_as_resolved": "4%"}, "mean coordination number": {"bar": "missed, with an error in a change of 13% (15% among films), against a bar of 10% and 69% for predicting no change", "least_change_taken_as_resolved": "17%"}}}, "atoms_in_the_cell": {"Al": 26, "Ba": 6, "Hf": 7, "N": 28, "O": 29, "Si": 6}, "density_g_per_cm3": 4.542, "youngs_modulus_gpa": 126.036, "mean_coordination": 4.644, "mean_bond_length_angstrom": 2.106, "formation_energy_ev_per_atom": -2.282, "bulk_modulus_gpa": 104.39, "shear_modulus_gpa": 48.521, "failures": [], "structure_from_the_learned_potential": {"cubic_cell_side_angstrom": 11.174, "positions_angstrom": {"Al": [[8.038, 5.447, 11.166], [9.545, 3.028, 6.918], [9.414, 2.985, 3.301], [4.607, 9.535, 6.59], [2.611, 8.645, 4.317], [9.264, 6.663, 5.548], [1.152, 6.671, 5.123], [2.31, 10.719, 1.947], [9.535, 8.192, 8.139], [9.436, 10.02, 5.446], [4.941, 4.765, 1.394], [0.579, 2.546, 8.109], [10.254, 1.215, 9.679], [1.537, 8.61, 7.147], [0.15, 4.018, 5.259], [8.416, 9.442, 3.218], [2.63, 11.149, 8.403], [3.392, 8.266, 9.191], [9.884, 5.997, 3.233], [5.401, 6.441, 9.855], [0.073, 5.731, 7.742], [10.202, 1.075, 4.48], [0.921, 9.957, 10.526], [10.135, 7.925, 1.089], [10.799, 10.976, 7.499], [4.228, 9.893, 10.885]], "Ba": [[5.994, 2.825, 6.449], [7.204, 9.102, 0.178], [6.96, 2.133, 11.161], [2.608, 0.875, 5.323], [2.33, 7.245, 1.379], [2.99, 4.069, 9.738]], "Hf": [[5.201, 10.29, 3.144], [7.2, 4.615, 3.03], [10.255, 0.17, 1.428], [6.834, 7.76, 4.807], [3.828, 6.255, 6.714], [3.331, 4.772, 3.958], [1.451, 2.745, 2.298]], "N": [[4.9, 8.214, 10.205], [8.035, 6.088, 4.251], [2.73, 6.695, 4.165], [10.684, 1.723, 2.764], [4.061, 9.661, 4.812], [0.196, 7.796, 8.214], [0.174, 5.506, 9.648], [0.244, 8.255, 10.972], [0.922, 11.098, 0.781], [4.013, 10.086, 1.496], [9.916, 2.783, 5.095], [6.759, 4.592, 1.063], [1.539, 3.645, 4.087], [9.266, 9.869, 7.232], [6.632, 8.849, 3.139], [9.433, 9.504, 1.745], [7.169, 5.847, 9.543], [9.148, 6.488, 7.414], [4.321, 11.099, 7.595], [8.62, 0.025, 4.155], [0.078, 3.975, 7.124], [10.203, 1.52, 7.838], [8.082, 3.877, 7.55], [10.759, 5.799, 4.882], [2.65, 9.93, 9.814], [3.379, 8.275, 7.348], [7.584, 2.644, 3.412], [8.932, 8.423, 4.811]], "O": [[2.306, 6.994, 9.786], [11.018, 10.809, 9.368], [5.438, 6.773, 5.77], [1.812, 9.376, 2.965], [2.094, 1.695, 8.208], [5.857, 0.74, 4.423], [9.252, 0.99, 11.061], [1.383, 10.401, 7.321], [9.352, 4.509, 2.52], [3.367, 3.928, 1.909], [10.944, 6.956, 2.299], [7.986, 8.718, 8.942], [4.509, 5.708, 8.453], [7.001, 0.049, 8.276], [5.219, 5.122, 3.169], [8.727, 6.938, 0.622], [10.917, 11.069, 5.534], [4.439, 5.588, 11.144], [2.513, 1.119, 2.786], [0.1, 2.766, 9.858], [3.929, 4.341, 5.783], [1.165, 8.422, 5.439], [6.501, 9.218, 6.638], [9.284, 4.184, 10.891], [5.361, 11.12, 10.277], [1.66, 6.088, 6.765], [6.807, 0.314, 2.117], [0.701, 4.002, 0.79], [5.424, 2.128, 8.884]], "Si": [[10.88, 4.206, 10.68], [7.233, 0.995, 3.56], [7.604, 9.799, 7.761], [0.675, 7.16, 9.768], [8.046, 5.378, 8.199], [5.442, 0.519, 8.736]]}}, "structure_relaxed_by_dft": {"cubic_cell_side_angstrom": 11.158, "positions_angstrom": {"Al": [[8.027, 5.439, 11.152], [9.524, 3.023, 6.904], [9.402, 2.978, 3.284], [4.615, 9.519, 6.582], [2.603, 8.637, 4.31], [9.246, 6.67, 5.532], [1.152, 6.658, 5.109], [2.313, 10.702, 1.954], [9.517, 8.179, 8.128], [9.427, 10.014, 5.438], [4.929, 4.759, 1.407], [0.571, 2.551, 8.09], [10.242, 1.209, 9.653], [1.541, 8.598, 7.128], [0.136, 4.02, 5.24], [8.404, 9.423, 3.223], [2.625, 11.139, 8.39], [3.392, 8.241, 9.172], [9.865, 5.993, 3.221], [5.384, 6.423, 9.856], [0.071, 5.733, 7.716], [10.194, 1.083, 4.47], [0.923, 9.95, 10.513], [10.131, 7.912, 1.09], [10.804, 10.968, 7.476], [4.225, 9.862, 10.859]], "Ba": [[5.971, 2.808, 6.467], [7.188, 9.095, 0.197], [6.971, 2.135, 11.156], [2.683, 0.97, 5.333], [2.35, 7.233, 1.36], [2.989, 4.013, 9.779]], "Hf": [[5.185, 10.283, 3.132], [7.191, 4.607, 3.038], [10.244, 0.173, 1.431], [6.814, 7.756, 4.803], [3.817, 6.224, 6.723], [3.317, 4.748, 3.954], [1.455, 2.727, 2.281]], "N": [[4.899, 8.203, 10.181], [8.029, 6.103, 4.216], [2.745, 6.677, 4.174], [10.684, 1.724, 2.762], [4.062, 9.649, 4.803], [0.193, 7.777, 8.183], [0.151, 5.502, 9.631], [0.235, 8.255, 10.946], [0.931, 11.104, 0.781], [4.002, 10.053, 1.486], [9.885, 2.786, 5.082], [6.743, 4.598, 1.063], [1.527, 3.624, 4.072], [9.259, 9.867, 7.226], [6.618, 8.839, 3.127], [9.434, 9.491, 1.754], [7.152, 5.837, 9.533], [9.131, 6.478, 7.398], [4.321, 11.09, 7.584], [8.605, 0.028, 4.15], [0.062, 3.974, 7.108], [10.182, 1.521, 7.822], [8.054, 3.871, 7.529], [10.737, 5.795, 4.874], [2.651, 9.914, 9.797], [3.383, 8.258, 7.326], [7.574, 2.63, 3.385], [8.911, 8.424, 4.817]], "O": [[2.296, 6.982, 9.767], [11.027, 10.802, 9.343], [5.458, 6.737, 5.809], [1.803, 9.353, 2.953], [2.092, 1.701, 8.19], [5.837, 0.756, 4.431], [9.239, 0.963, 11.035], [1.398, 10.388, 7.296], [9.324, 4.506, 2.514], [3.359, 3.901, 1.901], [10.946, 6.931, 2.284], [7.974, 8.717, 8.935], [4.483, 5.67, 8.466], [6.995, 0.08, 8.261], [5.207, 5.089, 3.175], [8.72, 6.925, 0.626], [10.904, 11.061, 5.523], [4.414, 5.6, 0.002], [2.536, 1.112, 2.792], [0.1, 2.76, 9.84], [3.906, 4.303, 5.783], [1.164, 8.405, 5.424], [6.5, 9.216, 6.634], [9.257, 4.162, 10.866], [5.359, 11.1, 10.268], [1.658, 6.071, 6.747], [6.782, 0.299, 2.121], [0.702, 3.992, 0.786], [5.385, 2.138, 8.903]], "Si": [[10.859, 4.202, 10.659], [7.22, 0.991, 3.56], [7.604, 9.807, 7.754], [0.663, 7.152, 9.748], [8.022, 5.377, 8.182], [5.431, 0.525, 8.732]]}}, "run_times": ["melt and quench on the learned potential PET-MAD-S 1.6 (with VASP's single points, to correct its pressure), 6 runs (99 to 102 atoms): 6,360 to 7,064 s each on 4 vCPUs (AMD EPYC).", "r²SCAN+rVV10 relaxation in VASP, 6 runs (99 to 102 atoms): 376 to 716 s each on 16 vCPUs (AMD EPYC).", "r²SCAN response to a field in VASP, 4 runs (99 to 102 atoms): 1,175 to 1,687 s each on 16 vCPUs (AMD EPYC).", "r²SCAN+rVV10 force constants in VASP, 4 runs (99 to 102 atoms): 729 to 962 s each on 16 vCPUs (AMD EPYC).", "r²SCAN+rVV10 elastic constants in VASP, 6 runs (99 to 102 atoms): 966 to 1,246 s each on 16 vCPUs (AMD EPYC).", "HSE06 levels in VASP, 4 runs (99 to 102 atoms): 131 to 273 s each on 16 vCPUs (AMD EPYC, Intel Xeon).", "r²SCAN optical spectrum in VASP, 4 runs (99 to 102 atoms): 446 to 663 s each on 16 vCPUs (AMD EPYC, Intel Xeon)."]}